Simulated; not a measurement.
{"formula": "Sr5Mn5O13", "space_group": "P4/m", "property": "Raman spectrum", "method": {"name": "harmonic modes at Γ, from force constants by displacements in r²SCAN+U, and Raman tensors by perturbation theory in PBEsol, with Placzek's formula for a powder's areas at 532 nm and 300 K, off resonance", "program": "The DFT code, with our own scripts for the modes, their symmetries and their areas", "known_error": "In our tests on 11 magnets with a gap, ten of them with a U, half of 62 measured Raman lines were met within 1.2%, and nine in ten within 3.8%."}, "notes": ["Strongest means of largest area. Widths aren't calculated, and a narrow line may stand taller.", "At third order the DFT code takes a magnet only in a GGA without a U, whose gap is usually far too narrow, and the response may then be several times too large.", "Only a few kinds of bond are examined in naming a mode's motion, so it may also stretch others.", "The magnetic order has less symmetry than the atoms, and the modes are averaged over its domains, so any splitting that it causes is left out.", "Scattering by magnons is left out.", "The remaining notes are on the crystal's structure and ground state.", "In our tests on oxides, the gap in r²SCAN with a U missed measured ones by 0.5 eV on average, and was about as often too wide as too narrow.", "r²SCAN+U can choose the wrong magnetic order, or give one to a crystal that really has none."], "caution": "Some of these results are doubtful; see the notes after them.", "values": {"lines_allowed_by_symmetry": 25, "strongest_line_cm-1": null, "strongest_line_percent_of_area": null, "strongest_line_efficiency_1e-9_per_cm_per_sr": null, "total_efficiency_1e-9_per_cm_per_sr": null, "lines": [{"frequency_cm-1": 101, "symmetry": "Ag", "area_percent_of_strongest": null, "kinetic_energy_and_motion": "Sr 76%, Mn 18%"}, {"frequency_cm-1": 124, "symmetry": "Bg", "area_percent_of_strongest": null, "kinetic_energy_and_motion": "Sr 73%, O 18%"}, {"frequency_cm-1": 127, "symmetry": "Eg", "area_percent_of_strongest": null, "kinetic_energy_and_motion": "Sr 83%"}, {"frequency_cm-1": 150, "symmetry": "Bg", "area_percent_of_strongest": null, "kinetic_energy_and_motion": "Sr 71%, Mn 22%"}, {"frequency_cm-1": 161, "symmetry": "Bg", "area_percent_of_strongest": null, "kinetic_energy_and_motion": "O 39%, Mn 38%, Sr 23%"}, {"frequency_cm-1": 165, "symmetry": "Ag", "area_percent_of_strongest": null, "kinetic_energy_and_motion": "Sr 80%"}, {"frequency_cm-1": 175, "symmetry": "Eg", "area_percent_of_strongest": null, "kinetic_energy_and_motion": "Mn 58%, O 27%"}, {"frequency_cm-1": 192, "symmetry": "Ag", "area_percent_of_strongest": null, "kinetic_energy_and_motion": "Mn 40%, O 33%, Sr 27%"}, {"frequency_cm-1": 204, "symmetry": "Bg", "area_percent_of_strongest": null, "kinetic_energy_and_motion": "O 71%, Sr 24%"}, {"frequency_cm-1": 225, "symmetry": "Ag", "area_percent_of_strongest": null, "kinetic_energy_and_motion": "O 55%, Mn 36%"}, {"frequency_cm-1": 233, "symmetry": "Ag", "area_percent_of_strongest": null, "kinetic_energy_and_motion": "O 77%, Mn 20%"}, {"frequency_cm-1": 251, "symmetry": "Bg", "area_percent_of_strongest": null, "kinetic_energy_and_motion": "O 49%, Mn 46%"}, {"frequency_cm-1": 296, "symmetry": "Ag", "area_percent_of_strongest": null, "kinetic_energy_and_motion": "O 74%, Mn 25%"}, {"frequency_cm-1": 310, "symmetry": "Bg", "area_percent_of_strongest": null, "kinetic_energy_and_motion": "O 72%, Mn 25%"}, {"frequency_cm-1": 330, "symmetry": "Eg", "area_percent_of_strongest": null, "kinetic_energy_and_motion": "O 97%"}, {"frequency_cm-1": 348, "symmetry": "Eg", "area_percent_of_strongest": null, "kinetic_energy_and_motion": "O 81%, Mn 19%"}, {"frequency_cm-1": 359, "symmetry": "Ag", "area_percent_of_strongest": null, "kinetic_energy_and_motion": "O 85%"}, {"frequency_cm-1": 381, "symmetry": "Bg", "area_percent_of_strongest": null, "kinetic_energy_and_motion": "O 70%, Mn 30%"}, {"frequency_cm-1": 428, "symmetry": "Ag", "area_percent_of_strongest": null, "kinetic_energy_and_motion": "O 74%, Mn 24%"}, {"frequency_cm-1": 440, "symmetry": "Bg", "area_percent_of_strongest": null, "kinetic_energy_and_motion": "O 86%"}, {"frequency_cm-1": 546, "symmetry": "Eg", "area_percent_of_strongest": null, "kinetic_energy_and_motion": "O 88%; stretches Mn–O"}, {"frequency_cm-1": 554, "symmetry": "Bg", "area_percent_of_strongest": null, "kinetic_energy_and_motion": "O 93%; stretches Mn–O"}, {"frequency_cm-1": 568, "symmetry": "Ag", "area_percent_of_strongest": null, "kinetic_energy_and_motion": "O 90%; stretches Mn–O"}, {"frequency_cm-1": 626, "symmetry": "Bg", "area_percent_of_strongest": null, "kinetic_energy_and_motion": "O 95%; stretches Mn–O"}, {"frequency_cm-1": 682, "symmetry": "Ag", "area_percent_of_strongest": null, "kinetic_energy_and_motion": "O 95%; stretches Mn–O"}], "optical_modes_by_where_symmetry_allows_them": {"Raman": "10Ag + 10Bg + 5Eg", "infrared": "7Au + 12Eu", "neither Raman nor infrared": "5Bu"}, "mean_electronic_permittivity_in_PBEsol": null}, "structure": {"cell": {"a": 8.622, "c": 3.812}, "sites": [["Sr", "1a", 0, 0, 0], ["Sr", "4j", 0.2177, 0.3846, 0], ["Mn", "1d", 0.5, 0.5, 0.5], ["Mn", "4k", 0.0985, 0.6942, 0.5], ["O", "1c", 0.5, 0.5, 0], ["O", "4j", 0.0877, 0.6677, 0], ["O", "4k", 0.0981, 0.2136, 0.5], ["O", "4k", 0.2901, 0.5728, 0.5]], "relaxed_in": "r²SCAN+U (U = 1.7 eV on Mn)", "starting_structure": "a measured one from the Crystallography Open Database"}, "ground_state": {"method": "r²SCAN+U", "program": "dft", "energy_above_hull_meV_per_atom": 4, "magnetic_order": "antiferromagnetic"}, "notes_on_the_results": {"notes": ["Those differ slightly, which adds to the error of any difference between the runs, and can by itself fail a check.", "The program's own bound on the numerical error of the Raman tensors, in PBEsol, stayed over a quarter of their largest entry on the meshes that were tried. So the lines' areas, the permittivity and any longitudinal frequency are unsettled, and nothing that rests on them counts as a value.", "By the unsettled areas, the line of largest area, at 682 cm⁻¹ and of symmetry Ag, has an efficiency of 164286 × 10⁻⁹ per cm and steradian, and 35% of the area of all the lines. Together, they have 475886 × 10⁻⁹ per cm and steradian.", "In the vibration at 682 cm⁻¹, with the largest move of an atom taken as 0.1 Å, the first-order changes of length include −0.10 to +0.11 Å for Mn–O (1.87 to 2.05 Å long, and changing most at 1.96).", "For the three strongest lines by the unsettled areas, the sites with at least 15% of the kinetic energy are: O4 (94%) in the Ag line at 682 cm⁻¹; O3 (86%) in the Ag line at 568 cm⁻¹; O3 (81%) in the Bg line at 626 cm⁻¹. An element's sites are numbered in the structure's order.", "The Raman tensors hadn't settled with the k-points and the real-space grids. The DFT code bounds their error by 120% of the largest entry, and a strength goes as their square.", "With a least direct gap of only 0.57 eV in PBEsol, the Raman strengths are rough, and in our test a gap of 1.2 eV gave ZnO the wrong strongest line. They grow fast as a gap narrows, so any error in the gap shows in them, and a laser of 2.33 eV that is near the real gap, or above it, gives other strengths, by resonance.", "A separate calculation of its harmonic spectrum, by frozen waves, found no imaginary mode at its own wavevectors."]}, "run_times": {"this_property": ["r²SCAN+U finite-difference Γ-point phonons with their ground state (46 atoms, 45 k-points, spin-polarised): 3.1 h on 16 vCPUs (AMD EPYC).", "PBEsol single point (46 atoms, 18 k-points, spin-polarised): 15 s on 16 vCPUs (AMD EPYC).", "PBEsol DFPT Raman tensors and χ⁽²⁾ with their ground state (46 atoms, 3×3×3 k-mesh, 4×4×4 k-mesh for the field's response in a reduced basis, spin-polarised): 2.1 h on 32 vCPUs (Intel Xeon).", "PBEsol DFPT Raman tensors and χ⁽²⁾ with their ground state, stopped by an error (46 atoms, 4×4×4 k-mesh, spin-polarised): 56 min on 32 vCPUs (Intel Xeon).", "PBEsol single point, 2 runs (46 atoms, spin-polarised): 26 s (18 k-points) and 60 s (75 k-points) on 16 vCPUs (AMD EPYC).", "PBEsol single point with band energies, 3 runs (46 atoms, 75 k-points, spin-polarised): from 94 s (bands at 22 k-points) to 2.5 min (bands at 108 k-points) on 16 vCPUs (AMD EPYC), summing to 5.8 min.", "Together these used 151 vCPU-hours."]}}